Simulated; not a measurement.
{"series": "Ions by the loss of OH from HfF₄₋ₙ(OH)ₙ, in the gas", "what_changes": "the number of F ligands that OH replaces, n", "about": "These values are gathered from the members' own records, and the series may have further members that aren't given here. A pair of members is compared in the methods that have both. The methods disagree on it if two put it in opposite orders, each by more than any stated margin, and it's otherwise too close to tell if one is within that margin. Signs are counted likewise. A percentage is null where the mean size is within the margin. Agreement between methods doesn't show that they're right.", "quantities": [{"quantity": "the threshold at 0 K of dissociative attachment, with the electron on what is lost, in eV", "methods_and_checks": ["A threshold is the least energy that an electron has to bring for the parts at rest, with no barrier or resonance calculated, and a negative one means that the step gives out energy. Single points in PySCF, in a triple-zeta basis with diffuse functions (quadruple zeta for CCSD(T)), on ωB97X-D3(BJ) structures, with a shared spin–orbit shift and, unless the value is vertical, zero-point energy. A member may never have been made. Each ion has the lowest form that any start reached. Other isomers weren't searched for, and may lie lower. Thresholds of attachment aren't checked against measurements."], "members": [{"member": "e⁻ + HfF3(OH) → HfF3 + OH⁻", "ωB97M-V": 4.1, "PBE0-D3(BJ)": 4.04, "r²SCAN-D4": 4.04, "B2GP-PLYP-D3(BJ)": 4.06, "CCSD(T)": 4.04}, {"member": "e⁻ + HfF2(OH)2 → HfF2(OH) + OH⁻", "ωB97M-V": 4.06, "PBE0-D3(BJ)": 3.99, "r²SCAN-D4": 3.99, "B2GP-PLYP-D3(BJ)": 4.02, "CCSD(T)": 3.99}, {"member": "e⁻ + HfF(OH)3 → HfF(OH)2 + OH⁻", "ωB97M-V": 4.01, "PBE0-D3(BJ)": 3.94, "r²SCAN-D4": 3.94, "B2GP-PLYP-D3(BJ)": 3.97, "CCSD(T)": 3.94}, {"member": "e⁻ + Hf(OH)4 → Hf(OH)3 + OH⁻", "ωB97M-V": 3.96, "PBE0-D3(BJ)": 3.89, "r²SCAN-D4": 3.89, "B2GP-PLYP-D3(BJ)": 3.92, "CCSD(T)": 3.87}], "agreement": {"margin": 0.05, "all methods": {"on_each_member's_sign": {"agree": 4, "disagree": 0}, "on_each_pair's_order": {"agree": 3, "disagree": 0, "too_close_to_tell": 3}}, "PBE0-D3(BJ) against ωB97M-V": {"on_each_member's_sign": {"agree": 4, "disagree": 0}, "on_each_pair's_order": {"agree": 3, "disagree": 0, "too_close_to_tell": 3}, "mean_difference": -0.0675, "mean_absolute_difference_as_percent_of_the_mean_size": 1.7, "mean_absolute_difference_in_changes_between_members_as_percent_of_their_mean_size": 6.4}, "r²SCAN-D4 against ωB97M-V": {"on_each_member's_sign": {"agree": 4, "disagree": 0}, "on_each_pair's_order": {"agree": 3, "disagree": 0, "too_close_to_tell": 3}, "mean_difference": -0.0675, "mean_absolute_difference_as_percent_of_the_mean_size": 1.7, "mean_absolute_difference_in_changes_between_members_as_percent_of_their_mean_size": 6.4}, "B2GP-PLYP-D3(BJ) against ωB97M-V": {"on_each_member's_sign": {"agree": 4, "disagree": 0}, "on_each_pair's_order": {"agree": 3, "disagree": 0, "too_close_to_tell": 3}, "mean_difference": -0.04, "mean_absolute_difference_as_percent_of_the_mean_size": 1.0, "mean_absolute_difference_in_changes_between_members_as_percent_of_their_mean_size": 0.0}, "CCSD(T) against ωB97M-V": {"on_each_member's_sign": {"agree": 4, "disagree": 0}, "on_each_pair's_order": {"agree": 3, "disagree": 0, "too_close_to_tell": 3}, "mean_difference": -0.0725, "mean_absolute_difference_as_percent_of_the_mean_size": 1.8, "mean_absolute_difference_in_changes_between_members_as_percent_of_their_mean_size": 19.1}}}, {"quantity": "the threshold at 0 K of dissociative ionisation, in eV", "methods_and_checks": ["A threshold is the least energy that an electron has to bring for the parts at rest, with no barrier or resonance calculated, and a negative one means that the step gives out energy. Single points in PySCF, in a triple-zeta basis with diffuse functions (quadruple zeta for CCSD(T)), on ωB97X-D3(BJ) structures, with a shared spin–orbit shift and, unless the value is vertical, zero-point energy. A member may never have been made. Each ion has the lowest form that any start reached. Other isomers weren't searched for, and may lie lower. The check that follows covers only the members that are marked as within it. On 16 measured thresholds of dissociative ionisation (of halomethanes, three hydrides and three carbonyls), ωB97M-V is off by a mean of 0.25 eV (2.1%), which passes the limit of 3% that was set beforehand, as do its trends."], "members": [{"member": "e⁻ + HfF3(OH) → HfF3⁺ + OH + 2 e⁻", "ωB97M-V": 13.8, "PBE0-D3(BJ)": 13.67, "r²SCAN-D4": 13.7, "B2GP-PLYP-D3(BJ)": 13.85, "CCSD(T)": 13.85}, {"member": "e⁻ + HfF2(OH)2 → HfF2(OH)⁺ + OH + 2 e⁻", "ωB97M-V": 13.17, "PBE0-D3(BJ)": 13.02, "r²SCAN-D4": 13.07, "B2GP-PLYP-D3(BJ)": 13.21, "CCSD(T)": 13.22}, {"member": "e⁻ + HfF(OH)3 → HfF(OH)2⁺ + OH + 2 e⁻", "ωB97M-V": 12.58, "PBE0-D3(BJ)": 12.43, "r²SCAN-D4": 12.49, "B2GP-PLYP-D3(BJ)": 12.62, "CCSD(T)": 12.64}, {"member": "e⁻ + Hf(OH)4 → Hf(OH)3⁺ + OH + 2 e⁻", "ωB97M-V": 12.04, "PBE0-D3(BJ)": 11.89, "r²SCAN-D4": 11.96, "B2GP-PLYP-D3(BJ)": 12.07, "CCSD(T)": 12.1}], "agreement": {"margin": 0.05, "all methods": {"on_each_member's_sign": {"agree": 4, "disagree": 0}, "on_each_pair's_order": {"agree": 6, "disagree": 0}}, "PBE0-D3(BJ) against ωB97M-V": {"on_each_member's_sign": {"agree": 4, "disagree": 0}, "on_each_pair's_order": {"agree": 6, "disagree": 0}, "mean_difference": -0.145, "mean_absolute_difference_as_percent_of_the_mean_size": 1.1, "mean_absolute_difference_in_changes_between_members_as_percent_of_their_mean_size": 1.0}, "r²SCAN-D4 against ωB97M-V": {"on_each_member's_sign": {"agree": 4, "disagree": 0}, "on_each_pair's_order": {"agree": 6, "disagree": 0}, "mean_difference": -0.0925, "mean_absolute_difference_as_percent_of_the_mean_size": 0.7, "mean_absolute_difference_in_changes_between_members_as_percent_of_their_mean_size": 1.2}, "B2GP-PLYP-D3(BJ) against ωB97M-V": {"on_each_member's_sign": {"agree": 4, "disagree": 0}, "on_each_pair's_order": {"agree": 6, "disagree": 0}, "mean_difference": 0.04, "mean_absolute_difference_as_percent_of_the_mean_size": 0.3, "mean_absolute_difference_in_changes_between_members_as_percent_of_their_mean_size": 1.0}, "CCSD(T) against ωB97M-V": {"on_each_member's_sign": {"agree": 4, "disagree": 0}, "on_each_pair's_order": {"agree": 6, "disagree": 0}, "mean_difference": 0.055, "mean_absolute_difference_as_percent_of_the_mean_size": 0.4, "mean_absolute_difference_in_changes_between_members_as_percent_of_their_mean_size": 0.7}}}, {"quantity": "the threshold at 0 K of dissociative attachment, with the electron on what remains, in eV", "methods_and_checks": ["A threshold is the least energy that an electron has to bring for the parts at rest, with no barrier or resonance calculated, and a negative one means that the step gives out energy. Single points in PySCF, in a triple-zeta basis with diffuse functions (quadruple zeta for CCSD(T)), on ωB97X-D3(BJ) structures, with a shared spin–orbit shift and, unless the value is vertical, zero-point energy. A member may never have been made. Each ion has the lowest form that any start reached. Other isomers weren't searched for, and may lie lower. Thresholds of attachment aren't checked against measurements."], "members": [{"member": "e⁻ + HfF3(OH) → HfF3⁻ + OH", "ωB97M-V": 4.56, "PBE0-D3(BJ)": 4.49, "r²SCAN-D4": 4.64, "B2GP-PLYP-D3(BJ)": 4.57, "CCSD(T)": 4.49}, {"member": "e⁻ + HfF2(OH)2 → HfF2(OH)⁻ + OH", "ωB97M-V": 4.82, "PBE0-D3(BJ)": 4.7, "r²SCAN-D4": 4.83, "B2GP-PLYP-D3(BJ)": 4.81, "CCSD(T)": 4.73}, {"member": "e⁻ + HfF(OH)3 → HfF(OH)2⁻ + OH", "ωB97M-V": 5.04, "PBE0-D3(BJ)": 4.89, "r²SCAN-D4": 5.01, "B2GP-PLYP-D3(BJ)": 5.02, "CCSD(T)": 4.94}, {"member": "e⁻ + Hf(OH)4 → Hf(OH)3⁻ + OH", "ωB97M-V": 5.22, "PBE0-D3(BJ)": 5.05, "r²SCAN-D4": 5.16, "B2GP-PLYP-D3(BJ)": 5.2, "CCSD(T)": 5.11}], "agreement": {"margin": 0.05, "all methods": {"on_each_member's_sign": {"agree": 4, "disagree": 0}, "on_each_pair's_order": {"agree": 6, "disagree": 0}}, "PBE0-D3(BJ) against ωB97M-V": {"on_each_member's_sign": {"agree": 4, "disagree": 0}, "on_each_pair's_order": {"agree": 6, "disagree": 0}, "mean_difference": -0.127, "mean_absolute_difference_as_percent_of_the_mean_size": 2.6, "mean_absolute_difference_in_changes_between_members_as_percent_of_their_mean_size": 15.0}, "r²SCAN-D4 against ωB97M-V": {"on_each_member's_sign": {"agree": 4, "disagree": 0}, "on_each_pair's_order": {"agree": 6, "disagree": 0}, "mean_difference": 0.0, "mean_absolute_difference_as_percent_of_the_mean_size": 0.9, "mean_absolute_difference_in_changes_between_members_as_percent_of_their_mean_size": 20.9}, "B2GP-PLYP-D3(BJ) against ωB97M-V": {"on_each_member's_sign": {"agree": 4, "disagree": 0}, "on_each_pair's_order": {"agree": 6, "disagree": 0}, "mean_difference": -0.01, "mean_absolute_difference_as_percent_of_the_mean_size": 0.3, "mean_absolute_difference_in_changes_between_members_as_percent_of_their_mean_size": 4.5}, "CCSD(T) against ωB97M-V": {"on_each_member's_sign": {"agree": 4, "disagree": 0}, "on_each_pair's_order": {"agree": 6, "disagree": 0}, "mean_difference": -0.0925, "mean_absolute_difference_as_percent_of_the_mean_size": 1.9, "mean_absolute_difference_in_changes_between_members_as_percent_of_their_mean_size": 5.9}}}]}